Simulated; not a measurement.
{"formula": "Y4SbAsTe2", "space_group": "P2/m", "property": "Mössbauer parameters", "of": {"nucleus": "121Sb"}, "method": {"name": "r²SCAN+rVV10", "program": "dft", "known_error": "In our tests its isomer shifts missed 16 measured ones by 0.5 mm/s on average, and its quadrupole couplings missed 83 measured ones of various elements, three of them Sb's, by 10% in the median."}, "notes": ["The parameters are for atoms at rest. Velocities are for the γ ray of 37.13 keV. The coupling is eQVzz, for the ground level's tabulated quadrupole moment Q of −543 mb (Stone, IAEA, INDC(NDS)-0833, 2021).", "The isomer shift is against InSb, from the density at the nucleus by a straight line that is fitted to the measured shifts of 16 sites. In our tests that line put InSb itself at +0.47 mm/s, and not at zero. How well it ranks similar crystals hasn't been tested.", "Spin–orbit coupling is left out, which can move the gradients at and beside Sb and Te. In our tests it moved some heavy elements' by next to nothing, and Bi's in Bi₂Se₃ by over half."], "caution": "Some of these results are doubtful; see the notes after them.", "values": {"sites": {"Sb": {"isomer_shift_mm_per_s": 1.7, "quadrupole_coupling_mm_per_s": -0.5, "Vzz_1e21_V_per_m2": 1.14, "asymmetry": 0.41, "Vzz_axis": "at 50° to its shortest bond (to Y)"}}}, "structure": {"cell": {"a": 7.42, "b": 4.272, "c": 7.483, "beta": 109.11}, "sites": [["Y", "2m", 0.2702, 0, 0.7765], ["Y", "2n", 0.2551, 0.5, 0.231], ["Sb", "1a", 0, 0, 0], ["As", "1e", 0.5, 0.5, 0], ["Te", "1f", 0, 0.5, 0.5], ["Te", "1g", 0.5, 0, 0.5]], "relaxed_in": "r²SCAN+rVV10", "starting_structure": "a calculated one from the Alexandria database"}, "ground_state": {"method": "r²SCAN+rVV10", "program": "dft", "energy_above_hull_meV_per_atom": 18, "magnetic_order": "none"}, "notes_on_the_results": {"notes": ["At Sb, a coarser mesh of k-points changes the quadrupole coupling by 0.03 mm/s.", "By Löwdin's projections, Sb's valence shell holds 1.48 s and 4.00 p electrons, of which the p orbital along the axis of Vzz holds 1.34 electrons, and the two across it 1.33 each on average. These counts move charge from anions to cations, so they compare only between sites with like neighbours, and to about 0.03 electron. In our tests an imbalance of under 0.2 electron followed the gradient poorly. In a few test crystals an s electron was worth about −19 mm/s of shift, and a p electron +1."]}, "run_times": {"this_property": ["r²SCAN+rVV10 single point with electric field gradients, 2 runs (8 atoms): 21 s (864 k-points) and 39 s (1,760 k-points) on 16 vCPUs (AMD EPYC).", "r²SCAN+rVV10 single point (8 atoms, 384 k-points): 15 s on 16 vCPUs (AMD EPYC).", "Together these used 20 vCPU-minutes."]}}